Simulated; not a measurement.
{"formula": "SrRuZn2Ga", "space_group": "P4/mmm", "property": "relaxed structure and formation energy", "method": {"name": "r²SCAN", "program": "dft", "known_error": "On alloys and other crystals with few anions or none in our tests, it missed measured formation enthalpies by 0.05 eV per atom and volumes by 1.5% on average. Its competing phases and elements may have used any of our builds. Put on one zero, their energies agreed within 0.13 meV per atom in nine of ten, but about one magnetic run in fifty ended in another state."}, "notes": ["A learned potential took the relaxation's first steps, and DFT finished it. No distortion of lower symmetry was looked for, except any that an order of spins or orbitals brings, so the crystal may be unstable against one.", "The hull is built from a list of measured and predicted phases of these elements, in the same method. Most of those were relaxed by a learned potential and then loosely by DFT, which in a few left the potential's cell as it was.", "In our tests the cohesive energies of 22 transition metals missed by 0.4 eV per atom on average, and a compound carries its elements' errors in proportion.", "The states at the Fermi level are averaged over about 0.1 eV.", "Our list of phases has no other structure of this formula, so none was compared."], "structure": {"cell": {"a": 4.825, "c": 4.72}, "sites": [["Sr", "1a", 0, 0, 0], ["Ru", "1d", 0.5, 0.5, 0.5], ["Zn", "2e", 0, 0.5, 0.5], ["Ga", "1c", 0.5, 0.5, 0]], "relaxed_in": "r²SCAN", "before_relaxation": {"source": "a calculated one from the Alexandria database", "space_group": "P4/mmm", "cell": {"a": 4.88, "c": 4.769}, "sites": [["Sr", "1a", 0, 0, 0], ["Ru", "1d", 0.5, 0.5, 0.5], ["Zn", "2e", 0, 0.5, 0.5], ["Ga", "1c", 0.5, 0.5, 0]]}}, "values": {"formation_energy_eV_per_atom": -0.3, "energy_above_hull_meV_per_atom": 10, "cohesive_energy_eV_per_atom": 3.07, "band_gap_eV": 0.0, "states_at_fermi_level_per_eV_per_atom": 0.32, "unenhanced_sommerfeld_coefficient_mJ_per_K2_per_mol_of_atoms": 0.75, "density_g_per_cm3": 5.88, "volume_Å3_per_atom": 21.98, "magnetic_order": "none", "dimensions_of_bonding": 3, "is_polar": false, "nearest_neighbours_Å": {"Ru–Ga": 2.36, "Ru–Zn": 2.41, "Sr–Zn": 3.37}, "neighbours": {"Sr": "8 Zn at 3.37 Å and 4 Ga at 3.41 Å [cuboctahedron]", "Ru": "2 Ga at 2.36 Å and 4 Zn at 2.41 Å", "Zn": "2 Ru at 2.41 Å (180° apart), 4 Sr at 3.37 Å and 4 Ga at 3.37 Å", "Ga": "2 Ru at 2.36 Å (180° apart), 8 Zn at 3.37 Å and 4 Sr at 3.41 Å"}, "shortest_distances_of_other_pairs_Å": {"Zn–Zn": 3.41}, "lowest_mixture_of_other_formulas": [{"formula": "SrZn5", "space_group": "Pnma", "share_of_atoms": 0.4, "formation_energy_eV_per_atom": -0.26, "structure_is_from": "the Materials Project"}, {"formula": "SrGa2", "space_group": "P6/mmm", "share_of_atoms": 0.2, "formation_energy_eV_per_atom": -0.602, "structure_is_from": "the Materials Project"}, {"formula": "SrZnGa", "space_group": "Imm2", "share_of_atoms": 0.2, "formation_energy_eV_per_atom": -0.426, "structure_is_from": "OQMD"}, {"formula": "Ru", "share_of_atoms": 0.2}], "energy_above_that_mixture_meV_per_atom": 10}, "notes_on_the_results": {"notes": ["The formation energy is relative to fcc Sr (ferromagnetic in r²SCAN, unlike the real metal; the moments lower that metal by about 8 meV per Sr atom), hcp Ru, hcp Zn and α-Ga.", "The relaxed crystal is itself among the listed phases, one from Alexandria.", "No lower state came from starting with parallel or opposed spins."]}, "run_times": {"relaxation_and_ground_state": ["The learned potential PET-MAD, first guess at the structure, which DFT may not use (5 atoms): 10 s on 4 vCPUs (Intel Xeon).", "r²SCAN single point, 10 runs: from 6 s (5 atoms, 288 k-points, light settings) to 15 s (10 atoms, 144 k-points, spin-polarised, light settings) on 4 vCPUs (AMD EPYC), summing to 1.7 min.", "r²SCAN relaxation, 2 runs (5 atoms): 10 s (320 k-points, 5 steps) and 15 s (800 k-points, 4 steps) on 4 vCPUs (AMD EPYC).", "r²SCAN single point with band energies (5 atoms, 384 k-points, bands at 193 k-points): 10 s on 4 vCPUs (AMD EPYC).", "Together these used 9.7 vCPU-minutes."]}}